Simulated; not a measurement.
{"formula": "C3H6N10O", "space_group": "P2_1/c", "property": "effective masses", "method": {"name": "r²SCAN+rVV10 without spin–orbit coupling or phonons, as the bare bands' conductivity masses, averaged over each edge's carriers at 300 K", "program": "The DFT code and BoltzTraP2 26.3.1"}, "notes": ["A carrier's mass is the harmonic mean over directions.", "The distance to the next band is the least at one k-point, among the states within 0.1 eV of the edge.", "A density-of-states mass gives the effective density of states at 300 K, and can lie under the conductivity mass where a band isn't parabolic.", "Values are capped at 50 mₑ. A heavier mass is only rough, and the interpolation's noise can make it far too light.", "Coordinates of k are in the reciprocal axes of the conventional cell."], "caution": "Some of these results are doubtful; see the notes after them.", "values": {"electron_mass_mₑ": 9.3, "electron_masses_by_direction_mₑ": {"along a": 3.2, "along b": "over 50", "normal to the ab plane": "over 50"}, "electron_density_of_states_mass_mₑ": 9.5, "effective_density_of_conduction_states_at_300_K_per_cm3": 7.3e+20, "conduction_bottom_at": "zone-boundary point k = (0, 0.5, 0)", "distance_to_the_next_conduction_band_eV": 0.0, "hole_mass_mₑ": 9.1, "hole_masses_by_direction_mₑ": {"along b": 4.6, "along a": 8.7, "normal to the ab plane": "over 50"}, "hole_density_of_states_mass_mₑ": 5.8, "effective_density_of_valence_states_at_300_K_per_cm3": 3.5e+20, "valence_top_at": "zone-boundary point k = (0.5, 0, 0)", "distance_to_the_next_valence_band_eV": 0.0}, "structure": {"cell": {"a": 3.745, "b": 6.082, "c": 33.763, "beta": 94.14}, "sites": [["C", "4e", 0.0204, 0.1889, 0.4159], ["C", "4e", 0.0436, 0.2022, 0.8549], ["C", "4e", 0.3504, 0.0233, 0.0627], ["H", "4e", 0.3095, 0.2036, 0.1862], ["H", "4e", 0.3255, 0.106, 0.7227], ["H", "4e", 0.3188, 0.7624, 0.7847], ["H", "4e", 0.3729, 0.6917, 0.9334], ["H", "4e", 0.3984, 0.6778, 0.4809], ["H", "4e", 0.4367, 0.5668, 0.8187], ["O", "4e", 0.0941, 0.016, 0.7624], ["N", "4e", 0.0008, 0.5659, 0.677], ["N", "4e", 0.0604, 0.6931, 0.0461], ["N", "4e", 0.0855, 0.6472, 0.6101], ["N", "4e", 0.1211, 0.1498, 0.7913], ["N", "4e", 0.207, 0.038, 0.3977], ["N", "4e", 0.2209, 0.1046, 0.36], ["N", "4e", 0.2439, 0.6422, 0.5351], ["N", "4e", 0.283, 0.0282, 0.1008], ["N", "4e", 0.4605, 0.6842, 0.452], ["N", "4e", 0.4696, 0.1797, 0.7009]], "relaxed_in": "r²SCAN+rVV10", "starting_structure": "a measured one from the Crystallography Open Database"}, "ground_state": {"method": "r²SCAN+rVV10", "program": "dft", "energy_above_hull_meV_per_atom": 357, "magnetic_order": "none"}, "notes_on_the_results": {"notes": ["Electrons, whose edge lies at the zone-boundary point k = (0, 0.5, 0): 3.17 mₑ along a, 120 along b and over 3200 normal to the ab plane, with a harmonic mean of 9.26. Their density-of-states mass, with all bands and valleys, is 9.49 mₑ. Two bands meet at the edge, to within 5 meV.", "Holes, whose edge lies at the zone-boundary point k = (0.5, 0, 0): 4.63 mₑ along b, 8.73 along a and 6600 normal to the ab plane, with a harmonic mean of 9.07. Their density-of-states mass, with all bands and valleys, is 5.77 mₑ. Two bands meet at the edge, to within 5 meV.", "The gap of these bands, 1.09 eV, is well under HSE06's with spin–orbit coupling, 2.14, so their edges may be other states than the real ones, or have other shapes.", "The remaining notes are on the crystal's structure and ground state.", "Its volume ends 5% smaller than in the measured structure from which it began. The calculation leaves out thermal and zero-point expansion.", "In our tests on crystals of molecules, so narrow a gap in r²SCAN+rVV10 was typically 25 to 40% narrower than HSE06's, which may itself be too narrow."], "on_the_method": {"known_error": "We have no test on crystals of molecules or on bands as narrow as its electrons' and holes', whose masses depend strongly on the functional, and whose real carriers often hop as small polarons."}}, "run_times": {"this_property": ["r²SCAN+rVV10 single point with band energies, 5 runs (80 atoms, 20 k-points): from 20 s (bands at 1 k-point) to 2.8 min (bands at 320 k-points) on 16 vCPUs (Intel Xeon), summing to 6.6 min.", "BoltzTraP2, band interpolation and Boltzmann transport (80 atoms, 12 bands, 133 irreducible k-points): 4 s on 4 vCPUs (AMD EPYC).", "Together these used 1.8 vCPU-hours."]}}